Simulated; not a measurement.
{"material": "amorphous Mg₀.₆Al₀.₄O₀.₇₃N₀.₃₁ on GaN", "family": "amorphous insulators on GaN and silicon carbide", "design": {"channel": "GaN", "host": "Mg", "guest": "Al", "share": 0.4, "nitrogen": 0.3}, "what": "one cell of amorphous Mg₀.₆Al₀.₄O₀.₇₃N₀.₃₁", "formula": "Al26Mg39N20O48", "method": "Quenched from the melt with the learned potential PET-MAD, which also gave the vibrations, and relaxed with its cell in r²SCAN (our DFT code). The gap with vibrations is from one snapshot, so its difference from the gap at rest is noisy. A gap is at Γ. It passes over one filled level for every 20 anions, and up to as many empty ones that are spread over fewer than ten atoms. The optical permittivity is from r²SCAN in VASP.", "check_against_measurements": {"summary": "Barriers for holes were compared with 18 photoemission values from three groups, mostly of simple oxides on GaN. A change of insulator within one group's values was 0.63 eV off, against 1.03 eV for predicting no change, but among the metal oxides alone it was hardly better than predicting no change. Barriers for electrons failed the same check (1.6 eV off, no better than no change), and oxynitrides, the interface's own dipole and the other properties are unchecked.", "properties": {"barrier for holes": {"bar": "missed, with an error in a change of 0.63 eV, where 0.5 was allowed and predicting no change gives 1.03", "least_change_taken_as_resolved": "0.65 eV"}}, "failed": {"barrier for electrons": "an error in a change of 1.63 eV, against a bar of 0.50 and 1.60 for predicting no change"}}, "known_limit": "Against 12 measured cases on GaN and SiC, ten of this method's conduction edges were within about 0.8 eV, as often high as low. MgO's was about 3 eV too low, and that of an oxide of Al and Ti 1.5 eV too high. So a change in the barrier for electrons between insulators was no better than predicting none.", "caveats": ["By our own rule, a cell is partly crystallised if its cations' strongest Bragg peak is over half a perfect crystal's. Glassy ones have 0.15 to 0.4 of it, and some lie between.", "The hybrid's gaps of these glasses can miss those of real films by about 2 eV either way. Silica's is 9.9 eV against a measured 8.9 (Afanas'ev and Stesmans, 2000), and MgO's barriers on GaN are 2.3 eV for holes and 0.1 for electrons, against a measured 1.2 and 2.8 (Supardan and colleagues, 2019)."], "quench_ps": 14.1, "partly_crystallised": false, "density_g_cm3": 2.887, "optical_permittivity_zz": 3.269, "gap_ev": {"r2scan": 2.783, "hse06": 3.568, "dielectric_dependent_pbe0": 4.759, "dielectric_dependent_pbe0_with_vibrations": 4.522}, "cations": {"Al": {"anions_around": 4.038, "median_bond_angstrom": 1.82}, "Mg": {"anions_around": 4.41, "median_bond_angstrom": 2.047}}, "largest_force_left_ev_angstrom": 0.045, "structure_from_learned_potential": {"lattice_angstrom": [[11.595, 0.0, 0.0], [0.0, 11.595, 0.0], [0.0, 0.0, 11.595]], "sites_fractional": [["Mg", 0.6205, 0.0757, 0.575], ["Al", 0.9131, 0.8554, 0.7937], ["N", 0.7986, 0.8393, 0.3398], ["O", 0.1816, 0.9693, 0.0318], ["O", 0.9829, 0.2182, 0.4277], ["O", 0.159, 0.3134, 0.5492], ["Mg", 0.1944, 0.3216, 0.8708], ["Mg", 0.208, 0.5245, 0.259], ["Al", 0.9912, 0.6167, 0.3336], ["O", 0.8311, 0.5066, 0.8144], ["O", 0.3871, 0.0151, 0.8516], ["Al", 0.1111, 0.6217, 0.064], ["O", 0.4223, 0.3588, 0.0395], ["Mg", 0.0038, 0.5415, 0.8127], ["Mg", 0.7804, 0.8282, 0.5448], ["O", 0.8779, 0.4249, 0.5578], ["Al", 0.4822, 0.8411, 0.5471], ["N", 0.4908, 0.6894, 0.4927], ["Al", 0.8066, 0.5369, 0.4842], ["N", 0.135, 0.1273, 0.2321], ["O", 0.033, 0.3665, 0.8614], ["O", 0.0925, 0.5273, 0.6587], ["O", 0.2084, 0.8905, 0.7622], ["Al", 0.283, 0.1828, 0.2512], ["O", 0.4552, 0.8927, 0.0924], ["O", 0.6223, 0.9086, 0.5328], ["N", 0.3165, 0.6389, 0.3387], ["Mg", 0.6277, 0.8939, 0.358], ["Mg", 0.1163, 0.9921, 0.873], ["O", 0.3785, 0.1705, 0.6028], ["O", 0.8218, 0.4424, 0.0801], ["Mg", 0.822, 0.5917, 0.0047], ["Al", 0.069, 0.2028, 0.1091], ["O", 0.3481, 0.1048, 0.3697], ["O", 0.589, 0.7227, 0.2679], ["Al", 0.8485, 0.0706, 0.9767], ["Mg", 0.9944, 0.1988, 0.8405], ["Al", 0.4469, 0.7315, 0.3416], ["Mg", 0.0443, 0.4322, 0.5316], ["N", 0.6281, 0.2483, 0.1614], ["Mg", 0.4906, 0.3436, 0.8629], ["O", 0.8688, 0.9146, 0.9291], ["Mg", 0.8552, 0.9592, 0.222], ["Al", 0.7463, 0.8657, 0.0083], ["O", 0.2023, 0.723, 0.9878], ["Mg", 0.659, 0.3308, 0.5454], ["Al", 0.7631, 0.7153, 0.2453], ["Al", 0.6772, 0.1911, 0.8138], ["O", 0.7727, 0.3405, 0.3391], ["Mg", 0.8558, 0.3507, 0.7132], ["N", 0.3589, 0.4874, 0.5676], ["Mg", 0.4971, 0.1659, 0.3231], ["Mg", 0.1833, 0.7586, 0.3219], ["Al", 0.6771, 0.4716, 0.8087], ["O", 0.7403, 0.177, 0.5133], ["Al", 0.3097, 0.6009, 0.9674], ["O", 0.3688, 0.9449, 0.5833], ["O", 0.341, 0.3219, 0.788], ["O", 0.2613, 0.5836, 0.82], ["Mg", 0.5391, 0.5642, 0.6081], ["O", 0.1955, 0.2616, 0.0362], ["O", 0.8232, 0.1136, 0.2827], ["N", 0.9974, 0.7259, 0.7673], ["Mg", 0.7897, 0.6559, 0.7217], ["N", 0.6824, 0.0621, 0.7299], ["Mg", 0.4049, 0.4178, 0.3746], ["Mg", 0.4121, 0.9717, 0.2369], ["Al", 0.3044, 0.0705, 0.515], ["Al", 0.2442, 0.5541, 0.6714], ["O", 0.6181, 0.8556, 0.9206], ["O", 0.9575, 0.2097, 0.6711], ["Mg", 0.556, 0.7552, 0.087], ["Al", 0.2829, 0.3693, 0.1064], ["N", 0.8116, 0.206, 0.9016], ["Mg", 0.3175, 0.3268, 0.6126], ["N", 0.3897, 0.1344, 0.1406], ["Mg", 0.2982, 0.8399, 0.064], ["N", 0.2745, 0.3456, 0.2677], ["Mg", 0.095, 0.3137, 0.3218], ["Mg", 0.5177, 0.9927, 0.9643], ["N", 0.2255, 0.5101, 0.0716], ["O", 0.451, 0.8774, 0.3748], ["O", 0.0823, 0.6519, 0.2102], ["Mg", 0.9746, 0.4084, 0.0146], ["Al", 0.3393, 0.6302, 0.4979], ["Al", 0.3568, 0.9138, 0.7369], ["Mg", 0.5281, 0.7051, 0.8463], ["O", 0.2451, 0.6917, 0.6023], ["O", 0.6203, 0.4312, 0.9467], ["O", 0.5906, 0.0384, 0.2861], ["Mg", 0.1659, 0.7359, 0.8126], ["Mg", 0.8519, 0.0696, 0.6596], ["O", 0.8411, 0.6637, 0.5603], ["O", 0.55, 0.1854, 0.93], ["Al", 0.6936, 0.1069, 0.1965], ["O", 0.9279, 0.936, 0.5243], ["Mg", 0.6108, 0.5848, 0.3667], ["N", 0.1472, 0.0634, 0.5277], ["O", 0.0164, 0.9315, 0.2743], ["Mg", 0.8738, 0.4271, 0.2366], ["Mg", 0.0523, 0.0673, 0.3793], ["O", 0.9925, 0.578, 0.9857], ["O", 0.9842, 0.9892, 0.7577], ["N", 0.0448, 0.7311, 0.4278], ["O", 0.4802, 0.8236, 0.7199], ["Mg", 0.64, 0.9002, 0.7544], ["N", 0.6231, 0.6039, 0.7507], ["Mg", 0.0857, 0.9368, 0.6277], ["O", 0.5392, 0.3047, 0.402], ["Mg", 0.2775, 0.1075, 0.9971], ["Al", 0.6308, 0.35, 0.283], ["N", 0.8302, 0.5841, 0.3217], ["N", 0.455, 0.6439, 0.9973], ["Al", 0.8307, 0.2113, 0.3978], ["Mg", 0.7294, 0.3178, 0.0195], ["Mg", 0.0236, 0.6784, 0.5964], ["N", 0.7485, 0.0079, 0.0866], ["O", 0.7844, 0.8283, 0.7164], ["O", 0.0053, 0.3274, 0.1675], ["O", 0.2488, 0.882, 0.2282], ["O", 0.5525, 0.4769, 0.2501], ["O", 0.9952, 0.1138, 0.0098], ["O", 0.0548, 0.4768, 0.3618], ["N", 0.749, 0.7296, 0.0878], ["Al", 0.9484, 0.849, 0.3972], ["Al", 0.1394, 0.9755, 0.1813], ["O", 0.1791, 0.1476, 0.8408], ["Mg", 0.524, 0.4987, 0.0725], ["Al", 0.0682, 0.1959, 0.5653], ["Al", 0.4978, 0.2268, 0.0734], ["N", 0.6564, 0.3315, 0.7297], ["Mg", 0.3364, 0.1531, 0.7648], ["O", 0.6582, 0.4973, 0.4978]]}, "structure_after_r2scan": {"lattice_angstrom": [[11.41, 0.261, 0.125], [0.261, 12.054, 0.044], [0.125, 0.044, 11.289]], "sites_fractional": [["Mg", 0.6437, 0.0683, 0.5367], ["Al", 0.9065, 0.8587, 0.7981], ["N", 0.7996, 0.8418, 0.3361], ["O", 0.1886, 0.9603, 0.0233], ["O", 0.9914, 0.2235, 0.4184], ["O", 0.1607, 0.3095, 0.5487], ["Mg", 0.1868, 0.2925, 0.8463], ["Mg", 0.213, 0.529, 0.2574], ["Al", 0.9923, 0.6187, 0.3347], ["O", 0.8289, 0.5215, 0.8239], ["O", 0.393, 0.0245, 0.8474], ["Al", 0.1082, 0.6218, 0.0612], ["O", 0.4185, 0.357, 0.0333], ["Mg", 0.9985, 0.5577, 0.8147], ["Mg", 0.7839, 0.8269, 0.5507], ["O", 0.882, 0.4307, 0.5565], ["Al", 0.4805, 0.8432, 0.5553], ["N", 0.4719, 0.6987, 0.5124], ["Al", 0.8075, 0.5469, 0.4947], ["N", 0.1465, 0.1212, 0.2226], ["O", 0.0192, 0.3561, 0.8527], ["O", 0.0879, 0.5231, 0.6648], ["O", 0.2047, 0.8921, 0.7631], ["Al", 0.2959, 0.1738, 0.2301], ["O", 0.4534, 0.874, 0.1109], ["O", 0.6239, 0.9024, 0.5393], ["N", 0.3235, 0.6377, 0.3369], ["Mg", 0.6288, 0.9031, 0.3606], ["Mg", 0.103, 0.9859, 0.8755], ["O", 0.4015, 0.1692, 0.5666], ["O", 0.8223, 0.4374, 0.0799], ["Mg", 0.8167, 0.5853, 0.0056], ["Al", 0.0667, 0.1989, 0.1094], ["O", 0.345, 0.0913, 0.3568], ["O", 0.5974, 0.7028, 0.2744], ["Al", 0.8356, 0.0655, 0.9902], ["Mg", 0.9816, 0.1898, 0.8436], ["Al", 0.4575, 0.7255, 0.3529], ["Mg", 0.0511, 0.4355, 0.5316], ["N", 0.6242, 0.242, 0.1536], ["Mg", 0.4819, 0.3586, 0.8611], ["O", 0.8627, 0.9172, 0.9404], ["Mg", 0.8554, 0.9648, 0.2205], ["Al", 0.7358, 0.867, 0.0152], ["O", 0.1994, 0.718, 0.9849], ["Mg", 0.6823, 0.34, 0.5428], ["Al", 0.7642, 0.7206, 0.2474], ["Al", 0.6785, 0.2034, 0.8062], ["O", 0.7674, 0.3391, 0.3354], ["Mg", 0.8742, 0.3622, 0.7214], ["N", 0.3519, 0.4857, 0.5615], ["Mg", 0.4768, 0.1741, 0.4025], ["Mg", 0.1832, 0.7538, 0.3168], ["Al", 0.6777, 0.4778, 0.8088], ["O", 0.7626, 0.18, 0.5158], ["Al", 0.3095, 0.5992, 0.9677], ["O", 0.3663, 0.9519, 0.5838], ["O", 0.3488, 0.2988, 0.7755], ["O", 0.2687, 0.5754, 0.8202], ["Mg", 0.5383, 0.5695, 0.6055], ["O", 0.1899, 0.2643, 0.027], ["O", 0.8273, 0.1175, 0.2766], ["N", 0.9973, 0.7327, 0.7721], ["Mg", 0.7785, 0.6671, 0.7331], ["N", 0.6473, 0.0836, 0.7136], ["Mg", 0.4088, 0.4293, 0.3731], ["Mg", 0.3933, 0.9614, 0.2457], ["Al", 0.3013, 0.0691, 0.5109], ["Al", 0.2406, 0.5442, 0.674], ["O", 0.6101, 0.8647, 0.9243], ["O", 0.9546, 0.2115, 0.6704], ["Mg", 0.5567, 0.7416, 0.0959], ["Al", 0.2751, 0.3675, 0.0979], ["N", 0.805, 0.1915, 0.9038], ["Mg", 0.324, 0.3201, 0.6039], ["N", 0.3973, 0.1158, 0.1084], ["Mg", 0.2988, 0.8251, 0.0666], ["N", 0.2854, 0.3322, 0.2616], ["Mg", 0.1092, 0.316, 0.3214], ["Mg", 0.5017, 0.9864, 0.997], ["N", 0.2252, 0.5103, 0.0738], ["O", 0.4623, 0.8706, 0.3718], ["O", 0.0812, 0.6563, 0.2087], ["Mg", 0.9848, 0.4083, 0.0144], ["Al", 0.3311, 0.6328, 0.5027], ["Al", 0.3502, 0.9273, 0.7412], ["Mg", 0.5246, 0.7157, 0.8477], ["O", 0.2253, 0.6831, 0.6123], ["O", 0.6181, 0.4323, 0.9469], ["O", 0.604, 0.0683, 0.3493], ["Mg", 0.1736, 0.7366, 0.7988], ["Mg", 0.8482, 0.0846, 0.6545], ["O", 0.8397, 0.6665, 0.5698], ["O", 0.5447, 0.2049, 0.9058], ["Al", 0.6823, 0.1099, 0.2143], ["O", 0.9247, 0.9354, 0.5245], ["Mg", 0.645, 0.5563, 0.3338], ["N", 0.1444, 0.0672, 0.5289], ["O", 0.0163, 0.9384, 0.274], ["Mg", 0.8765, 0.4271, 0.24], ["Mg", 0.059, 0.0712, 0.3728], ["O", 0.9916, 0.5713, 0.9895], ["O", 0.9694, 0.9889, 0.7577], ["N", 0.0416, 0.7312, 0.4266], ["O", 0.4739, 0.8333, 0.7271], ["Mg", 0.6271, 0.9207, 0.7556], ["N", 0.6158, 0.6062, 0.7526], ["Mg", 0.0796, 0.9442, 0.6272], ["O", 0.5408, 0.3152, 0.4123], ["Mg", 0.2755, 0.1009, 0.9679], ["Al", 0.6222, 0.3357, 0.2778], ["N", 0.8316, 0.5858, 0.3229], ["N", 0.4514, 0.646, 0.0025], ["Al", 0.8401, 0.2147, 0.3881], ["Mg", 0.7315, 0.3174, 0.0192], ["Mg", 0.0312, 0.6823, 0.5993], ["N", 0.7248, 0.0034, 0.101], ["O", 0.7739, 0.8347, 0.7269], ["O", 0.0085, 0.3248, 0.1718], ["O", 0.242, 0.8783, 0.2303], ["O", 0.5503, 0.4646, 0.2419], ["O", 0.9808, 0.1009, 0.0365], ["O", 0.0654, 0.4819, 0.36], ["N", 0.7475, 0.7291, 0.0855], ["Al", 0.9508, 0.8531, 0.3944], ["Al", 0.1384, 0.976, 0.1724], ["O", 0.1502, 0.1361, 0.8454], ["Mg", 0.514, 0.4947, 0.0712], ["Al", 0.0678, 0.1992, 0.5633], ["Al", 0.4962, 0.2238, 0.0595], ["N", 0.6774, 0.3432, 0.7271], ["Mg", 0.4588, 0.1484, 0.7472], ["O", 0.6603, 0.5053, 0.4943]]}, "run_times": ["r²SCAN and HSE06 on the channel's crystal in our DFT code (4 atoms): 11 s on 16 vCPUs (Intel Xeon).", "melt, quench and vibrations of the glass with PET-MAD, 6 runs (133 atoms): 1,603 to 4,838 s each on 4 vCPUs (AMD EPYC, Intel Xeon).", "r²SCAN relaxation of the glass in our DFT code, 6 runs (133 atoms): 153 to 515 s each on 16 vCPUs (Intel Xeon).", "levels of the glass in our DFT code, once with HSE06 and twice with dielectric-dependent PBE0, 6 runs (133 atoms): 308 to 2,222 s each on 16 vCPUs (Intel Xeon).", "melt and quench of the insulator on the channel with PET-MAD, 10 runs (319 atoms): 1,259 to 1,819 s each on 16 vCPUs (AMD EPYC, Intel Xeon).", "r²SCAN relaxation of the stack in our DFT code, 10 runs (409 atoms): 436 to 784 s each on 16 vCPUs (Intel Xeon)."]}